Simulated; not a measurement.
{"formula": "AgPb2PuO6", "space_group": "R3", "property": "refractive index and optical absorption", "method": {"name": "r²SCAN by independent particles, moved to HSE06's gap, without excitons, local fields, phonons or spin–orbit coupling", "program": "dft", "known_error": "We have no test on magnets, and in our tests on 54 other crystals with direct gaps over 1.2 eV, it missed the refractive index measured below the gap by 3% on average."}, "notes": ["In a magnet one shift for all transitions is crude, and those within an ion's own shell, which colour many such crystals, are missing. With Pb and Pu, spin–orbit coupling could lower the edge by anything from almost nothing to about 1.2 eV, and no value from this spectrum is corrected for that. If p, d or f levels of Pb and Pu form a band edge, spin–orbit coupling mixes them, which can brighten a weak or forbidden transition, though not one that parity forbids. r²SCAN misplaces the f levels of Pu, so the transitions from or to them are unreliable.", "Spin–orbit coupling, which is left out, splits a partly filled f shell, and may change the gap and this spectrum markedly.", "The onsets share the error of HSE06's gap. We have no test on such magnets, and in our tests on four magnetic dioxides of actinides HSE06 missed the measured gap by 0.3 eV on average.", "The remaining notes are on the crystal's structure and ground state.", "A partly filled 5f shell has several states in r²SCAN, and a calculation can end in one that is up to 0.1 eV per atom above the lowest, with another gap and another ranking of the magnetic orders.", "r²SCAN puts the filled 5f levels of plutonium too high and the empty ones too low, so the real gap may be much wider than r²SCAN's, as it was by 1.5 to 2 eV in our tests of three dioxides.", "The ground state's two gaps alone don't show whether spin–orbit coupling has inverted the bands.", "With spin–orbit coupling a gap in r²SCAN is usually too narrow, unless the bands are inverted, so it needn't be nearer the real one than the gap without.", "r²SCAN can choose the wrong magnetic order, or give one to a crystal that really has none."], "caution": "The crystal's structure or ground state is in some doubt; see the notes after the results.", "structure": {"cell": {"a": 6.083, "c": 14.395}, "sites": [["Ag", "3a", 0, 0, 0], ["Pb", "3a", 0, 0, 0.2295], ["Pb", "3a", 0, 0, 0.7428], ["Pu", "3a", 0, 0, 0.5128], ["O", "9b", 0.0433, 0.7622, 0.5987], ["O", "9b", 0.0886, 0.3577, 0.106]], "relaxed_in": "r²SCAN", "starting_structure": "a calculated one from the Alexandria database"}, "values": {"refractive_index_at_long_wavelengths": 2.64, "electronic_permittivity": 6.99, "refractive_index_at_589_nm": 3.02, "refractive_index_at_589_nm_by_polarisation": {"across c": 3.05, "along c": 2.97}, "birefringence_at_long_wavelengths": 0.078, "birefringence_at_589_nm": 0.088, "abbe_number": null, "onset_of_direct_absorption_at_1_per_μm_eV": 2.34, "onset_above_band_gap_eV": 0.02, "onset_of_direct_absorption_at_10_per_μm_eV": 2.46, "direct_absorption_at_589_nm_per_μm": 0, "efficiency_of_an_ideal_solar_cell_0.5_μm_thick_by_direct_absorption_percent": 15.4}, "ground_state": {"method": "r²SCAN", "program": "dft", "energy_above_hull_meV_per_atom": 83, "magnetic_order": "antiferromagnetic"}, "notes_on_the_results": {"notes": ["Every transition is moved up by 0.97 eV, which makes the least direct gap 2.34 eV, as in HSE06. The band gap in HSE06 is 2.32 eV, and without phonons nothing is absorbed between the two.", "The transition across r²SCAN's least direct gap is weak: its Kane energy 2|p|²/m is 0.02 eV, as a mean over polarisations. No transition at that point up to 3.0 eV higher has a mean Kane energy of 1 eV.", "Up to 9 eV, the mean ε₂, smoothed by 0.1 eV, has peaks of 4.6 at 2.7 eV, 8.8 at 3.6 eV, 6.9 at 4.3 eV and 7.1 at 7.7 eV.", "The mean index rises by 0.5346 from 656 to 486 nm, for an Abbe number of 3.8, which doesn't count, since the crystal absorbs at or near those wavelengths.", "Sunlight (AM1.5G) offers 8.7 mA/cm² above the band gap of 2.32 eV, of which a film 500 nm thick on a mirror, with no reflection at its front, absorbs 8.3. With only the radiative loss of a perfect absorber with that gap, a film's efficiency would be 15.4%.", "The remaining notes are on the crystal's structure and ground state.", "The ground state's moments on plutonium are the spins alone, without the orbital moments that spin–orbit coupling brings. The real moments on plutonium, and their order, may be quite different, or they may vanish."]}, "run_times": {"this_property": ["HSE06 single point with band energies (20 atoms, 25 k-points, bands at 6 k-points, spin-polarised): 12 min on 16 vCPUs (Intel Xeon).", "PBEsol+U single point, 2 runs (20 atoms, 16 k-points, spin-polarised): 41 to 45 s each on 4 vCPUs (Intel Xeon).", "PBEsol+U search for the lowest filling of the orbitals (20 atoms, 16 k-points, spin-polarised, light settings): 36 s on 4 vCPUs (Intel Xeon).", "HSE06 single point (20 atoms, 25 k-points, spin-polarised): 3.7 min on 16 vCPUs (Intel Xeon).", "r²SCAN single point with independent-particle optics, 2 runs (20 atoms, 200 k-points, spin-polarised): 84 s (1 k-point for the optics, 51 empty bands) and 17 min (88 empty bands, k·p interpolation between the k-points) on 16 vCPUs (Intel Xeon).", "Together these used 9.3 vCPU-hours."]}}